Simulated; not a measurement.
{"formula": "Ca2Rh3O8", "space_group": "C2/m", "property": "altermagnetism and spin splitting", "method": {"name": "r²SCAN", "program": "dft", "known_error": "Its classing of a given order agreed with a second analysis for all 137 antiferromagnets in our tests, so it is as sure as the calculated order and structure."}, "notes": ["The remaining notes are on the crystal's structure and ground state.", "r²SCAN can choose the wrong magnetic order, or give one to a crystal that really has none."], "caution": "The crystal's structure or ground state is in some doubt; see the notes after the results.", "structure": {"cell": {"a": 10.984, "b": 6.149, "c": 5.197, "beta": 110.42}, "sites": [["Ca", "4i", 0.2751, 0, 0.8369], ["Rh", "2a", 0, 0, 0], ["Rh", "4h", 0, 0.2564, 0.5], ["O", "4i", 0.0999, 0, 0.4137], ["O", "4i", 0.3992, 0, 0.5564], ["O", "8j", 0.1052, 0.2226, 0.8966]], "relaxed_in": "r²SCAN", "starting_structure": "a calculated one from the Alexandria database"}, "values": {"is_altermagnet": false, "largest_spin_moment_within_a_sphere_μB": 0.46}, "ground_state": {"method": "r²SCAN", "program": "dft", "energy_above_hull_meV_per_atom": 17, "magnetic_order": "antiferromagnetic"}, "notes_on_the_results": {"notes": ["In the calculated order, spins are parallel out to 3.00 Å, and opposed in half of the Rh1–Rh2 pairs at 3.04 Å and in all of the Rh2–Rh2 pairs at 3.15 Å. An element's sites are numbered as they come in the structure. The real crystal's pattern can be another.", "It isn't an altermagnet, since a translation takes one spin's atoms to the other's, which makes the two spins' bands the same at every k-point. None of the orders that were searched is one.", "The remaining notes are on the crystal's structure and ground state.", "In its magnetic order, a distortion strains the crystal by up to 0.3% and shifts atoms by up to 0.01 Å, which is averaged out in the structure that is given.", "Without a U, the gap in r²SCAN of a compound with moments on an open d shell can be several times too narrow.", "The ground state leaves out spin–orbit coupling, which is strong on Rh, and can change or remove the moments, and with them the order and any gap."]}}